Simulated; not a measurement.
{"formula": "YCoAl", "space_group": "Pnma", "property": "orbital make-up of the electronic states", "method": {"name": "r²SCAN, with Löwdin's projections of the states", "program": "our DFT code", "known_error": "In our tests on 61 crystals, our DFT code and VASP agreed within 0.05 eV on a centre and 1 point on a share nine times in ten, but another choice of orbitals often changes a share by 10 to 60% of itself, and typically moves a centre by 0.1 eV, or by 0.3 for an early metal's d and 0.7 for a metal's p."}, "notes": ["Our DFT code projects the states on free atoms' orbitals, made orthogonal by Löwdin's method, and our own script averages over energy, so counts and shares are approximate.", "A shell's centre is the mean energy of the middle 80% of its filled states, over all its element's atoms, and its marks are the means around their 10% and 90% points. Its count includes its share of the bonds, so a formally empty shell has one too.", "Energies are from the Fermi level, and states are counted down to −12 eV, or −17 for Y 4d and Al 3p. A shell may have gaps between its marks, so its centre is a mean and needn't be a level. Weight in a distant band can pull a mark far out, and the centre too.", "Densities of states are of both spins, and are converged to about 5%, except beside narrow peaks and in dips. Those at the Fermi level are averaged over about 0.1 eV, so beside a steep edge they take in its tail.", "The rest of the states lies in shells that aren't named, such as most elements' outer s, or in no orbital, as between the atoms. Most metals' empty p shells aren't projected on, so their neighbours' counts and shares take in part of that weight.", "The d shell of Y is wide enough to take in part of the neighbours' states, so its weight in the filled states and at the Fermi level can be too high.", "The remaining notes are on the crystal's structure and ground state.", "r²SCAN puts the magnetic metals Cr, Fe and Co too low in energy beside many of their compounds, so one that has been made can seem unstable, most of all where that element is among its competing phases.", "r²SCAN can give a metal moments that are too large, or that the real one lacks, and can choose the wrong order."], "structure": {"cell": {"a": 7.332, "b": 4.514, "c": 6.668}, "sites": [["Y", "4c", 0.0291, 0.25, 0.1882], ["Co", "4c", 0.3517, 0.25, 0.9345], ["Al", "4c", 0.1861, 0.25, 0.614]], "relaxed_in": "r²SCAN", "starting_structure": "a guess, made by putting other elements into another crystal's structure, and relaxing or resizing it with learned potentials"}, "values": {"filled_shells": {"Y 4d": {"electrons_per_atom": 2.2, "centre_eV": -1.96, "lower_mark_eV": -5.0, "upper_mark_eV": -0.3}, "Co 3d": {"electrons_per_atom": 7.9, "centre_eV": -1.84, "lower_mark_eV": -3.0, "upper_mark_eV": -0.7}, "Al 3p": {"electrons_per_atom": 2.4, "centre_eV": -2.24, "lower_mark_eV": -4.5, "upper_mark_eV": -0.5}}, "states_at_the_fermi_level_per_eV_per_atom": 0.69, "mean_states_per_eV_per_atom_in_ranges_from_the_fermi_level": {"−1.5 to 0 eV": 1.12, "−0.3 to 0 eV": 0.72, "0 to 0.3 eV": 0.54, "0 to 1.5 eV": 0.48}, "shares_at_the_fermi_level_percent": {"Y 4d": 38, "Co 3d": 34, "Al 3p": 19, "the rest": 9}, "states_at_the_fermi_level_per_eV_per_atom_of_its_element": {"Y 4d": 0.79, "Co 3d": 0.7, "Al 3p": 0.4}}, "ground_state": {"method": "r²SCAN", "program": "our DFT code", "energy_above_hull_meV_per_atom": 5, "magnetic_order": "antiferromagnetic"}, "notes_on_the_results": {"notes": ["Within 1.5 eV of the Fermi level the density of states, per eV and atom and averaged over about 0.1 eV, is highest (1.80) at −0.95 eV. It stays above half of that from −2.83 to −0.58 eV, which reaches beyond those 1.5 eV. Within 1.5 eV of the Fermi level it is lowest (0.22) at +1.20 eV."]}, "run_times": {"this_property": ["Our DFT code, r²SCAN single point with density of states (12 atoms, 240 k-points, 1,350-point k-mesh for the density of states, spin-polarised): 2.6 min on 16 vCPUs (Intel Xeon)."]}}